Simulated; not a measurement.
{"molecule": "AlF(NH2)", "what": "The cross section and rate for the ionisation of amidofluoroaluminium by electrons, with its polarisability, in the gas", "formula": "H2AlFN", "ligands": {"NH2": "amido"}, "about": "Each species is calculated as one molecule in vacuum, in its lowest form found. Molecules are chosen to fill series, and some have never been made.", "series": ["The ions of MF(NH2), in the gas", "The ions of Al(NH2)X, in the gas", "The ions of AlFX, in the gas", "The ions of AlFₙ(NH2), in the gas", "The ions of AlF₂₋ₙ(NH2)ₙ, in the gas", "The ions of AlF(NH2)ₙ, in the gas"], "method": {"structure": "The lowest form found of the neutral, a doublet, from starts that the learned potential OrbMol-v2 proposed. It was relaxed in ωB97X-D3(BJ), in PySCF.", "cross_section": "The binary-encounter-Bethe (BEB) model of Kim and Rudd (Phys. Rev. A 50, 3954), a formula with no fitted constant, on the binding and kinetic energies of Hartree–Fock orbitals from PySCF 2.15.1. Those are in def2-TZVP. The level with the largest share (96%) of the orbital that ωB97X-D3(BJ)'s ion lacks is moved to ωB97M-V's vertical ionisation energy, as is any that lies above that, and the others keep Hartree–Fock's energies, which are often too deep. The rates depend strongly on those levels, so they're rougher than the peak. It's the total over all the ions that a collision gives, but leaves out excitation followed by autoionisation. Orbitals of like energies are listed together. Atoms beyond Ne have that basis uncontracted, and SBKJC core potentials, after Huo and Kim (Chem. Phys. Lett. 319, 576). Ionisation from those cores is left out.", "on_G₀W₀'s_levels": "The same sum, on ωB97X-D3(BJ)'s orbitals in that basis, with their binding energies from PySCF's G₀W₀ (density-fitted, by analytic continuation), and with no level moved. Each estimates a band of the photoelectron spectrum, without spin–orbit coupling, though beyond about 20 eV a real band often breaks up into satellites. Levels that DFT puts deeper than 40 eV only keep DFT's energies, and are marked so. A level's make-up is Löwdin's, in the free atoms' orbitals. Each spin has levels of its own, which only roughly stand for the ion's multiplets.", "dipole_and_polarisability": "ωB97M-V without its VV10 term, in PySCF, with all electrons in x2c-TZVPPall and diffuse functions. The polarisability is the electronic part alone, from the dipole in small static fields."}, "checks_against_measurements": ["On 13 measured peak cross sections of main-group molecules (etchants, CO2 and halides of Si, Ga, Ge and Sn), BEB on Hartree–Fock's levels is off by a mean of 1.54 Å² (20.6%), and it misses the limits that were set beforehand (20% in values, 50% in their differences, and 85% of those with the right sign). Its mean signed error is -9.8%, and its largest is 3.71 Å². Its differences between related molecules are 38% off, and 10 of the 11 that are clearly not zero have the right sign. On those 13, BEB on G₀W₀'s levels is off by 22.7%, and misses the limits too. On 7 more (alcohols, oxides of nitrogen and C2H2), which are too few to judge, the two are off by 12.5% and 20.6%, or 16.1% and 19.5% with a rough value for SiMe4.", "The rates, and the cross sections away from the peak, aren't checked.", "On 240 measured photoelectron bands up to 20 eV, of 50 small closed-shell molecules with no metal (matched in order), G₀W₀ is off by a mean of 0.24 eV (1.6%) and at most 1.0 eV, which passes the limit of 3% that was set beforehand. On 58 measured first bands of closed shells, many with heavy atoms, G₀W₀ is off by a mean of 0.15 eV (1.3%) and at most 0.5 eV, which passes the limit of 3% that was set beforehand. Radicals' aren't checked.", "On 16 measured polarisabilities (of hydrides, halides, three metallocenes and OsO4), ωB97M-V is off by a mean of 0.31 Å³ (3.6%), which passes the limit of 6% that was set beforehand, as do its trends. It had no case like this one, so this counts as unchecked."], "vertical_ionisation_energy_eV": {"ωB97M-V": 8.42, "PBE0-D3(BJ)": 8.67, "r²SCAN-D4": 8.67, "B2GP-PLYP-D3(BJ)": 8.56, "CCSD(T)": 8.54}, "Hartree–Fock_orbitals_[binding_eV,kinetic_eV,electrons]": [[9.0, 15.7, 1, "moved to the ionisation energy"], [11.1, 37.5, 2], [15.3, 43.2, 1], [15.9, 47.5, 1], [16.6, 77.0, 4], [17.5, 41.8, 1], [17.7, 37.2, 1], [18.2, 68.7, 2], [30.3, 49.1, 2], [41.5, 104.0, 2], [422.7, 601.8, 2], [714.0, 1013.4, 2]], "BEB_cross_section_Å²": {"10 eV": 0.237, "12 eV": 0.601, "15 eV": 1.21, "20 eV": 2.37, "30 eV": 4.22, "50 eV": 5.76, "70 eV": 6.15, "100 eV": 6.07, "200 eV": 4.95, "500 eV": 3.0, "1000 eV": 1.84}, "its_peak": {"eV": 78, "Å²": 6.18}, "BEB_rate_coefficient_for_Maxwellian_electrons_m³_per_s": {"kT = 2 eV": {"value": 3e-16, "with_the_methods'_highest_and_lowest_ionisation_energies": [2.6e-16, 3e-16]}, "kT = 3 eV": {"value": 1.8e-15, "with_the_methods'_highest_and_lowest_ionisation_energies": [1.7e-15, 1.8e-15]}, "kT = 5 eV": {"value": 9.7e-15, "with_the_methods'_highest_and_lowest_ionisation_energies": [9.2e-15, 9.7e-15]}, "kT = 10 eV": {"value": 4.5e-14, "with_the_methods'_highest_and_lowest_ionisation_energies": [4.3e-14, 4.5e-14]}}, "on_G₀W₀'s_levels": {"G₀W₀_levels_[binding_eV,kinetic_eV,electrons,make-up]": [[8.8, 18.8, 1, "50% Al 3s, 31% Al 3p"], [10.4, 38.6, 2, "90% N 2p"], [14.4, 73.2, 2, "76% F 2p"], [14.7, 60.7, 1, "52% F 2p, 35% N 2p"], [14.7, 79.2, 2, "94% F 2p"], [15.0, 59.2, 1, "47% F 2p, 40% N 2p"], [16.3, 59.9, 2, "60% F 2p, 22% N 2p"], [16.8, 36.6, 2, "64% N 2p, 30% H 1s"], [26.5, 50.0, 2, "62% N 2s, 28% H 1s"], [35.6, 104.8, 2, "90% F 2s"], [391.5, 601.4, 2, "100% N 1s", "DFT's"], [672.4, 1012.9, 2, "100% F 1s", "DFT's"]], "BEB_cross_section_Å²": {"10 eV": 0.149, "12 eV": 0.562, "15 eV": 1.2, "20 eV": 2.64, "30 eV": 4.66, "50 eV": 6.35, "70 eV": 6.77, "100 eV": 6.67, "200 eV": 5.44, "500 eV": 3.28, "1000 eV": 2.01}, "its_peak": {"eV": 78, "Å²": 6.79}, "BEB_rate_coefficient_for_Maxwellian_electrons_m³_per_s": {"kT = 2 eV": 2.6e-16, "kT = 3 eV": 1.8e-15, "kT = 5 eV": 1e-14, "kT = 10 eV": 4.9e-14}, "agreement": "Its first level, at 8.79 eV, is 4% above ωB97M-V's vertical ionisation energy. Its peak is 10% above that on Hartree–Fock's levels, and its rate at kT = 3 eV is 2% below theirs."}, "in_ωB97M-V": {"dipole_moment_D": 2.22, "mean_polarisability_Å³": 6.5}, "atoms_in_ωB97X-D3(BJ)_Å": "Al 0.000 0.000 0.000; F 0.467 -1.596 0.060; N -0.025 0.765 -1.595; H 0.225 0.293 -2.451; H -0.287 1.721 -1.773", "run_times": ["ωB97X-D3(BJ) relaxations of a neutral species, with its vibrations, and its single points in four functionals and with spin–orbit coupling, and its ions at that structure, its Hartree–Fock orbitals and its dipole in small fields, in PySCF (5 atoms): 129 s on 4 vCPUs (AMD EPYC).", "ωB97X-D3(BJ) single points of a neutral and its cation, with the neutral's Hartree–Fock orbitals and G0W0 levels, in PySCF (5 atoms): 18 s on 4 vCPUs (Intel Xeon)."]}